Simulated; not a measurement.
{"formula": "Mo3Sb7", "space_group": "Im-3m", "property": "sound speeds, the Debye temperature, and rough estimates of the thermal conductivity", "method": {"name": "Christoffel's equation for sound, starting from the crystal as relaxed in optB88-vdW", "program": "VASP 6.6.1", "run_in": "optB88-vdW", "by_quantity": ["Debye temperature, longitudinal speed of sound, transverse speed of sound: optB88-vdW, from the elastic constants"], "in_general": "The elastic constants, from strained cells in the ground state's own method, give the speeds and the Debye temperature. Cahill's model gives the conductivity of a glass, and Slack's formula a rough one for the crystal, with no scattering calculated and the anharmonicity guessed from Poisson's ratio. In our test on 51 measured crystals, with r²SCAN's elastic constants, Slack's was typically off by a factor of 2.6, either way. The ground state's own program gives the stresses. Our own scripts fit the elastic constants to them, and apply the published formulas."}, "values": {"longitudinal_sound_speed_of_a_polycrystal_in_km/s": 4.57, "shear_sound_speed_of_a_polycrystal_in_km/s": 2.48, "Debye_mean_of_the_sound_speeds_in_km/s": 2.76, "highest_sound_speed_in_any_direction_in_km/s": 4.7, "lowest_sound_speed_in_any_direction_in_km/s": 2.24, "acoustic_impedance_of_a_polycrystal_in_MRayl": 38.1, "Debye_temperature_from_the_elastic_constants_in_K": 290, "least_lattice_thermal_conductivity_at_300_K_by_Cahill's_model_in_W/(m_K)": 0.62, "lattice_thermal_conductivity_at_300_K_by_Slack's_formula_in_W/(m_K)": null}, "structure": {"cell": {"a": 9.691}, "sites": [["Mo", "12e", 0.3423, 0, 0], ["Sb", "12d", 0.25, 0, 0.5], ["Sb", "16f", 0.161, 0.161, 0.161]], "relaxed_in": "optB88-vdW", "starting_structure": "a calculated one from the Alexandria database"}, "notes_on_the_results": {"notes": ["Sound, from the elastic constants by VASP's optB88-vdW: in a polycrystal 4.57 km/s lengthwise and 2.48 in shear, from a bulk modulus of 106 GPa, a shear modulus of 51.1 GPa and a density of 8.32 g/cm³. Its acoustic impedance is 38.1 MRayl.", "The three waves' speeds in km/s are 4.40, 2.65 and 2.65 along a. Over all directions they range from 2.24 to 4.70.", "Debye temperature: 290 K, from a mean speed of 2.76 km/s, which is over the single crystal's directions and weights the slowest waves most.", "Cahill's model gives 0.62 W/(m K) at 300 K for the conductivity that its lattice would have as a glass, which is roughly the least that it could have.", "In optB88-vdW it is a metal, whose electrons carry and scatter heat, so Slack's estimate is left out."]}, "run_times": {"this_calculation": ["The learned potential PET-OMat, finite-difference Hessian to precondition DFT's relaxation, 2 runs (20 atoms): 13 s each on 4 vCPUs (AMD EPYC).", "VASP, optB88-vdW relaxation in a fixed cell for the elastic constants, 2 runs (20 atoms, 7×7×7 k-mesh): 37 min (4 steps) and 2.3 h (13 steps) on 32 vCPUs.", "Together these used 95 vCPU-hours."]}}